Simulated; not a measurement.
{"formula": "CsLiCdF4", "space_group": "P2_1/m", "property": "spin–orbit splittings at the band edges", "method": {"name": "r²SCAN with spin–orbit coupling", "program": "dft", "known_error": "In our tests on 11 semiconductors with no atom heavier than tellurium, r²SCAN's split-off energies were typically 5% under the measured ones (in Carrier and Wei, arXiv:cond-mat/0403409), while its gaps are usually too narrow, and its spin splittings have had only one test against measurement (Sakano et al., arXiv:1205.3005)."}, "notes": ["The bands, and so the gap, were made self-consistent with spin–orbit coupling, with no atom moved.", "The crystal has an inversion, which with time reversal keeps every level twofold, so no band's spins are split.", "Coordinates of k are in the reciprocal axes of the conventional cell.", "The remaining notes are on the crystal's structure and ground state.", "The gap of a halide in r²SCAN is typically 25 to 35% too narrow, by our tests."], "values": {"r²SCAN_gap_without_the_coupling_eV": 5.23, "r²SCAN_gap_with_the_coupling_eV": 5.22, "valence_top_at": "near k = (0, 0.17, 0)", "conduction_bottom_at": "Γ", "valence_spin_splitting_meV": 0, "valence_spin_splitting_coefficient_α_eV_Å": 0, "conduction_spin_splitting_meV": 0, "conduction_spin_splitting_coefficient_α_eV_Å": 0}, "structure": {"cell": {"a": 5.433, "b": 5.698, "c": 7.469, "beta": 97.23}, "sites": [["Cs", "2e", 0.2296, 0.25, 0.082], ["Li", "2e", 0.3442, 0.25, 0.6698], ["Cd", "2e", 0.8158, 0.25, 0.5382], ["F", "2e", 0.4196, 0.25, 0.4436], ["F", "2e", 0.6499, 0.25, 0.8037], ["F", "4f", 0.1158, 0.0094, 0.6818]], "relaxed_in": "r²SCAN", "starting_structure": "a calculated one from the Alexandria database"}, "ground_state": {"method": "r²SCAN", "program": "dft", "energy_above_hull_meV_per_atom": 77, "magnetic_order": "none"}, "notes_on_the_results": {"notes": ["Without the coupling, neither edge is a threefold level that lies clear of the other bands, so no split-off energy is given."]}, "run_times": {"this_property": ["r²SCAN+SOC single point with band energies (14 atoms, 36 k-points, with a search for the band edges over many further k-points): 20 s on 16 vCPUs (Intel Xeon)."]}}